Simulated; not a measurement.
{"formula": "GaAlSb2", "space_group": "R3m", "property": "point defect", "of": {"defect": "O on Sb's site", "site": ["Sb", "3a", 0, 0, 0.1246]}, "method": {"name": "HSE06 supercell at one k-point, with the atoms held where r²SCAN+rVV10 left them after a search in PBEsol, and corrected for its size", "program": "VASP 6.6.1, with our DFT code for the band gap and the permittivities, and pydefect 0.10.1 for the correction", "known_error": "Twenty donors' levels were 0.13 eV from measured ones on average, but the eight deeper than 0.1 eV were 0.3 off and the worst 1.2."}, "notes": ["Charges from +1 to −3 were calculated, in a supercell of 48 atoms whose images lie 11.5 Å apart. There, at one mean-value k-point, away from Γ, VASP relaxed 20 defect structures with PBEsol, and then, with r²SCAN+rVV10, the best at each charge that the defect held. A relaxation stops, often at its first step in the second functional, once it is predicted to gain under 4 meV more in the first or 8 meV in the second, and that gain is counted. One that runs out of steps may have up to 50 meV left. The size correction (after Kumagai and Oba) uses a static permittivity of 13.6 to 13.8 by axis. Of two sites it is on the one that is lowest at a charge of +1, by 1.30 eV in PBEsol. Its other charges were started only there, and on another site its levels may differ.", "Only the nearest neighbours are listed, so longer bonds may be left out.", "The remaining notes are on the crystal's structure and ground state.", "Without spin–orbit coupling, a narrow gap in r²SCAN+rVV10 of a compound of Sb, Te, Hg or Tl can be too wide as well as too narrow.", "With spin–orbit coupling a gap in r²SCAN+rVV10 is usually too narrow, so it needn't be nearer the real one than the gap without."], "values": {"host_band_gap_eV": 1.05, "stable_charges": [1, -1], "transition_levels": [{"charges": "+1/-1", "above_valence_band_eV": 0.66, "below_conduction_band_eV": 0.39}]}, "structure": {"cell": {"a": 4.338, "c": 21.234}, "sites": [["Ga", "3a", 0, 0, 0], ["Al", "3a", 0, 0, 0.4997], ["Sb", "3a", 0, 0, 0.1246], ["Sb", "3a", 0, 0, 0.6253]], "relaxed_in": "r²SCAN+rVV10", "starting_structure": "a calculated one from the Materials Project"}, "ground_state": {"method": "r²SCAN+rVV10", "program": "our DFT code", "energy_above_hull_meV_per_atom": 3, "magnetic_order": "none"}, "notes_on_the_results": {"notes": ["VASP then ran HSE06 on four of the defect's structures and on the perfect cell, with the atoms held. Those are the states that were stable in r²SCAN or might become so, and the hybrid hasn't tested any other charge. The valence-band top is the perfect cell's highest level, moved by r²SCAN's step from its k-point to the true top, and the gap of 1.0 eV is HSE06's by our DFT code. These values leave out spin–orbit coupling, which narrows the ground state's gap by 0.21 eV.", "As the Fermi level rises through the gap, the defect's charge goes from +1 to −1. (+1/−1) lies 0.66 eV above the valence-band top and 0.39 eV below the conduction-band bottom. It takes more than one electron at once (negative U), and there the charge 0 lies 0.11 eV higher.", "Counting from the valence-band top, the study from r²SCAN+rVV10's energies, in the same gap, has (+1/−1) at 0.49 eV.", "At a charge of +1, it has 3 Al at 1.93 Å, where Sb had 1 Ga at 2.65 Å and 3 Al at 2.66 Å (of which 1 Ga is now 3.86 Å away), and lies 0.7 Å off the site. At a charge of −1, it has 3 Al at 1.87 to 1.94 Å, where Sb had 1 Ga at 2.65 Å and 3 Al at 2.66 Å (of which 1 Ga is now 3.12 Å away), and lies 0.9 Å off the site, and one Al atom has moved 1.1 Å towards the defect's site."]}, "run_times": {"this_property": ["Our DFT code, r²SCAN single point, 2 runs (4 atoms): 5 s (108 k-points) and 8 s (392 k-points) on 4 vCPUs (AMD EPYC).", "Our DFT code, r²SCAN single point with band energies, 4 runs (4 atoms, 196 k-points): from 6 s (bands at 4 k-points) to 12 s (bands at 98 k-points) on 4 vCPUs, summing to 32 s.", "Our DFT code, HSE06 single point with band energies (4 atoms, 108 k-points, bands at 1 k-point): 20 s on 16 vCPUs (AMD EPYC).", "Our DFT code, r²SCAN DFPT Γ-point phonons, permittivity and Born charges with their ground state (4 atoms, 392 k-points, further k-points of its own for the field's response): 2.6 min on 4 vCPUs (Intel Xeon 6975P-C).", "pydefect, finite-size charge corrections, 24 runs: 2 to 3 s each on 4 vCPUs, summing to 50 s.", "Its runs, timed or not, include those on the perfect crystal, and the semilocal search for the defect's structures."]}}